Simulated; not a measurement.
{"formula": "TbPO4", "space_group": "I4_1/amd", "property": "relaxed structure and ground state", "method": {"name": "rVV10", "program": "VASP 6.6.1", "in_general": "The crystal is relaxed with density functional theory in VASP, a plane-wave PAW code, using rVV10, a nonlocal van der Waals functional, with spin. DFT starts from a learned potential's guess (PET-MAD or PET-OMat) where that lies near the starting structure, and from the starting structure too where the guess goes far. A few collinear magnetic orders are tried wherever a moment survives, and the relaxation keeps the starting symmetry unless such an order lowers it. All this is at 0 K, for perfectly ordered crystals, without zero-point energy, spin–orbit coupling or a Hubbard U. VASP gives the energies, forces and stresses, and our own optimiser moves the atoms and the cell, with the stress corrected for the finite cutoff.", "caveats": ["Holding 4f in the core can leave false steps in formation energy against La and Lu, which keep it in the valence. We haven't measured them in rVV10. A frozen 4f shell overstates the lanthanides' contraction. In our r²SCAN tests against measured cells, insulators' volumes were typically 2% too large with Pr or Nd and 1 to 2% too small with Dy to Tm, against 0.5% too large with Y, La or Lu.", "Our PAW files hold the 4f electrons of Tb in the core, as those of a trivalent ion, so its 4f moments and levels are left out unless a method treats that shell by name."]}, "notes": ["Tb is calculated as trivalent, with its 4f electrons held in the core, so their moment and levels are left out.", "Holding 4f in the core can leave false steps in formation energy against La and Lu, which keep it in the valence. We haven't measured them in rVV10. A frozen 4f shell overstates the lanthanides' contraction. In our r²SCAN tests against measured cells, insulators' volumes were typically 2% too large with Pr or Nd and 1 to 2% too small with Dy to Tm, against 0.5% too large with Y, La or Lu."], "values": {"volume_Å3_per_atom": 12.43, "density_g_per_cm3": 5.66, "formation_energy_eV_per_atom": -3.153, "band_gap_eV": 5.6, "least_direct_gap_eV": 5.6, "magnetic_order_without_4f_moments": "none"}, "structure": {"origin_choice": 2, "cell": {"a": 6.974, "c": 6.131}, "sites": [["Tb", "4a", 0, 0.75, 0.125], ["P", "4b", 0, 0.25, 0.375], ["O", "16h", 0, 0.0751, 0.2163]], "relaxed_in": "rVV10", "starting_structure": "a measured one from the Crystallography Open Database", "before_relaxation": {"space_group": "I4_1/amd", "origin_choice": 2, "cell": {"a": 6.931, "c": 6.061}, "sites": [["Tb", "4a", 0, 0.75, 0.125], ["P", "4b", 0, 0.25, 0.375], ["O", "16h", 0, 0.0764, 0.2175]]}}, "measured": ["Measured at an unlisted temperature: a = 6.931 Å and c = 6.061 Å (Ni et al., American Mineralogist 80, 21, 1995; COD 9001655). The relaxed volume is 2.4% larger. In the measured cell, the relaxed fractional coordinates put every atom within 0.02 Å of its measured place."], "notes_on_the_results": {"notes": ["Relaxed TbPO₄: space group I4_1/amd, 12 atoms in the primitive cell, 12.43 Å³ per atom, 5.66 g/cm³", "Neighbours: Tb has 8 O (4 at 2.34 and 4 at 2.42 Å) [distorted TbO₈ triangular dodecahedron]. P has 4 O at 1.56 Å. O has 1 P at 1.56 Å and 2 Tb at 2.34 and 2.42 Å. The shortest Tb–Tb distance is 3.81 Å.", "Formation energy: −3.153 eV per atom, from hcp Tb (space group P6_3/mmc), black P (space group Cmce; measured enthalpies start from red P or else from white P, which lies higher) and O₂ molecules.", "Magnetism: no moments survive from a start with parallel spins. Tb's 4f moment is left out, since its 4f electrons are held in the core.", "Band gap (rVV10): 5.60 eV, direct, at Γ."]}, "run_times": {"this_calculation": ["VASP, rVV10 single point, 2 runs (12 atoms): 25 s (32 k-points, spin-polarised, light settings) and 42 s (5×5×5 k-mesh) on 16 vCPUs (AMD EPYC).", "The learned potential PET-OMat, finite-difference Hessian to precondition DFT's relaxation (12 atoms): 9 s on 4 vCPUs (Intel Xeon).", "VASP, rVV10 relaxation (12 atoms, 32 k-points, 4 steps): 91 s on 16 vCPUs (AMD EPYC).", "VASP, rVV10 single point with band energies (12 atoms, 4×4×4 k-mesh, bands at 78 k-points): 79 s on 16 vCPUs (Intel Xeon).", "Together these used 64 vCPU-minutes."]}}